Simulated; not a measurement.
{"series": "Guests put into the same voids of amorphous Cu₅₀Ta₅₀, in which only the guest changes", "guest": "Si", "host": "amorphous Cu₅₀Ta₅₀", "what": "One extra Si atom, put in turn into each cell's roomiest void and the roomiest that lies 4.5 Å or more from that, and the lowest way that was found out of the place in which it comes to rest. That can be the site of a host atom, which it has pushed away. These are single hops, often uphill or with neighbours moving too, and not a path across the film.", "method": "Plane-wave PAW DFT in our DFT code, in neutral cells at the host's own lattice, with a Gaussian smearing of 0.1 eV and no vibrational terms. r²SCAN relaxed the atoms to about 0.025 eV/Å, and ran climbing-image elastic bands to 0.06, at the one k-point (¼, ¼, ¼) and without the program's default test that a top has only one unstable direction. Its energies are single points with a search for lower electronic states, on a shifted 2×2×2 mesh, with a smooth cutoff centred on 510 eV, and are extrapolated to no smearing. PBEsol and RPBE have the same structures, scaled to the host's volume in that functional, with no relaxation or search of their own, so a very low barrier can come out negative. They start from r²SCAN's state, or for a foreign guest from V to Ni afresh, with a moment on it.", "search": "The learned potential PET-MAD-S 1.6 let the guest fall, up to six times, to any lower state that it found within 2 Å or behind a barrier under 0.3 eV. It then pulled it in up to 16 directions until it rested in a well 2 Å or more away, and relaxed up to six of those paths. r²SCAN ran up to four of the lowest. From r²SCAN's start, another learned potential then made bands to up to 32 points around the guest, and r²SCAN ran up to three of the lowest. Where r²SCAN met a lower start, both searches proposed again from there, for up to six rounds in all. r²SCAN's lowest band from the last start that moves the guest 1.8 Å or more is given, with any that ends in a well preferred.", "definitions": "The solution energy is the cell's with the guest, less the host's and that of an atom of the guest's element. Where the host relaxed to a lower state once the guest was taken out, that state is the reference (host_settled_by_eV). The barrier is the path's top over its start, and the top over the element is the sum of those two. Any settling of the glass along the path counts in its top and end. An element's reference is its crystal, relaxed in each functional: diamond-type Si. A rate is (kT/h) exp(−barrier/kT), with that prefactor assumed, for a guest that is already at the start. It ignores the hop back, and so is no rate of diffusion. Neighbours lie within 0.45 Å of the sum of the two covalent radii. Charges and volumes are Bader's, and are null where the program warned of unstable basins at or beside the guest, and for Be, whose charges proved erratic. Moments are Hirshfeld's, and in a host that is otherwise no magnet a small one on the cell alone may be an artefact. atoms_near lists those within 3.6 Å of the guest, by their x, y and z from it in Å. band is at the one k-point, and gives each image's distance of the guest from its start in Å, and its energy in eV. Of the other bands, an unfinished one was usually stopped as too high, so its top is no saddle, and one to no well ends under 0.05 eV below its top. band's_warnings are the program's own codes. estimated_change_at_a_relaxed_volume_eV comes from the pressures and the bulk modulus, and isn't included in any value.", "lab_check": "This missed its check. In 16 scored cases in glasses of metals alone, the main method's mean barrier was on average 48% from the measured activation energy of diffusion (Hahn et al., 1987; Dörner and Mehrer, 1991; Sharma et al., 1994; Faupel et al., 2003; Rigoni et al., 2024), and too low in all, where our mark was 20%. So these single hops' barriers and rates shouldn't be taken for those of long-range diffusion. Changes between guests in one glass were off by a mean of 0.18 eV, or 65% of their measured size, and 8 of the 8 over 0.3 eV had the right sign. Ag's mean barrier in CuZr was 32% over a doubtful measurement that we had set aside beforehand. No solution energy was checked.", "known_errors": "Sites differ, so in nitrides and carbides a case's mean solution energy has a standard error of about 0.24 eV (34% of its typical size), and its mean barrier one of 0.23 eV (18%). In other hosts those are 0.16 eV (26%) and 0.18 eV (16%). A missed path leaves a barrier too high, and a missed site leaves a solution energy too high and usually its barrier too low. A settling of the glass that no run exposed counts as binding, and leaves a solution energy too low. The later rounds of the search lowered the first round's top by over 0.1 eV in 161 of 791 voids. In 5% of hops the motion across the top is chiefly the host's, so the barrier of the guest's own step may differ. In 15 cases, a search twice as hard from another seed moved 90 solution energies by a mean of 0.24 eV (31% of their mean size): 22 down and 14 up by over 0.1 eV, and at worst by 2.0. It moved 88 barriers by a mean of 0.29 eV (22% of their mean size): 22 down and 24 up by over 0.1 eV, and at worst by 2.5. It moved those 15 cases' mean barriers by a mean of 0.16 eV (12% of their mean size). Going from the one k-point to the mesh moved 1309 barriers of voids and vacancies by a mean of 0.05 eV (5% of their mean size), and a 3×3×3 mesh then moved 16 voids' barriers by a mean of 0.02 eV (1% of their mean size). VASP's r²SCAN, on the same structures, differed from 23 barriers by a mean of 0.005 eV (0.5% of their mean size). The test of a top's order left 13 voids' barriers unchanged, 12 of them in metallic glasses. Three more, in trial cells of nitrides, gave no comparison, as the repeat found a lower start. No larger cell was tried.", "the_host": {"cells": "3 periodic cells with no surface, chosen from four or five for a low energy and no strong Bragg peak, though so small a cell can be partly ordered or demixed. Learned potentials quenched them from the melt (NEP89, under 1 GPa, at about 2 K/ps; PET-MAD-S 1.6 at about 50 K/ps). The learned PET-MAD-S 1.6 annealed each briefly and kept whichever of 550 or more local disturbances, swaps of unlike atoms among them, lowered it, and r²SCAN relaxed it to about zero stress. Such a glass can still settle further, and a deposited film can be more porous, less pure or crystalline.", "atoms_in_a_cell": {"Cu": 50, "Ta": 50}, "in_r²SCAN_without_spin": {"density_g_cm3": 13.54, "one_cell's_rough_bulk_modulus_GPa": 190, "states_at_the_Fermi_level_per_eV_and_atom": 0.66}}, "over_the_voids": {"solution_energy_eV": {"count": 6, "mean": {"r²SCAN": -0.7, "PBEsol": -0.8, "RPBE": -0.6}, "r²SCAN's_range": [-1.02, -0.33], "r²SCAN's_standard_error": 0.11, "methods'_agreement_beyond_0.05_eV": {"on_each_member's_sign": {"agree": 6, "disagree": 0}, "on_each_pair's_order": {"agree": 12, "disagree": 1, "too_close_to_tell": 2}}}, "barrier_eV": {"count": 6, "mean": {"r²SCAN": 0.81, "PBEsol": 0.81, "RPBE": 0.77}, "r²SCAN's_range": [1.1], "r²SCAN's_standard_error": 0.11, "methods'_agreement_beyond_0.05_eV": {"on_each_member's_sign": {"agree": 6, "disagree": 0}, "on_each_pair's_order": {"agree": 12, "disagree": 1, "too_close_to_tell": 2}}}, "top_over_the_element_eV": {"count": 6, "mean": {"r²SCAN": 0.11, "PBEsol": 0.02, "RPBE": 0.17}, "r²SCAN's_range": [0.72], "r²SCAN's_standard_error": 0.14, "methods'_agreement_beyond_0.05_eV": {"on_each_member's_sign": {"agree": 2, "disagree": 2, "too_close_to_tell": 2}, "on_each_pair's_order": {"agree": 9, "disagree": 3, "too_close_to_tell": 3}}}}, "voids": [{"cell": 1, "solution_energy_eV": {"r²SCAN": -0.33, "PBEsol": -0.43}, "barrier_eV": {"r²SCAN": 1.05, "PBEsol": 1.1, "RPBE": 1.03}, "top_over_the_element_eV": {"r²SCAN": 0.72, "PBEsol": 0.67, "RPBE": 0.76}, "end_over_start_eV": {"r²SCAN": 0.39, "PBEsol": 0.36, "RPBE": 0.35}, "log10_of_the_hop's_rate_per_s": {"100 °C": {"r²SCAN": -1.3, "PBEsol": -2.0, "RPBE": -1.0, "spread": 1.0}, "400 °C": {"r²SCAN": 5.3, "PBEsol": 4.9, "RPBE": 5.4, "spread": 0.5}}, "in_r²SCAN": {"start's_distance_from_the_void_Å": 0.7, "at_the_start": {"neighbours": {"Cu": {"count": 5, "shortest_Å": 2.21, "mean_Å": 2.3}, "Ta": {"count": 4, "shortest_Å": 2.54, "mean_Å": 2.82}}, "charge_e": -0.09, "volume_Å³": 13.2, "moment_μB": 0.0, "atoms_near": "Cu -0.12 0.54 2.14; Cu 2.03 0.86 0.18; Cu -1.55 0.10 -1.63; Cu -1.48 1.85 0.32; Cu -0.98 -1.79 1.35; Ta -0.11 -2.24 -1.20; Ta 1.11 0.49 -2.43; Ta -2.86 -0.12 0.83; Cu 2.53 -1.26 -1.07; Ta 2.06 -1.49 1.65; Cu -0.25 2.79 -1.35; Ta 0.71 3.03 1.31"}, "host_atoms_displaced_over_1_Å_at_the_start": {}, "rise_in_the_cell's_pressure_on_insertion_GPa": 1.74, "estimated_change_at_a_relaxed_volume_eV": {"solution_energy": -0.08, "barrier": -0.03}, "at_the_top": {"neighbours": {"Cu": {"count": 5, "shortest_Å": 2.22, "mean_Å": 2.35}, "Ta": {"count": 4, "shortest_Å": 2.55, "mean_Å": 2.75}}, "charge_e": -0.1, "volume_Å³": 13.3, "moment_μB": 0.0, "atoms_near": "Cu -1.48 -1.59 -0.45; Cu -0.78 1.41 1.55; Cu 0.51 2.26 -0.20; Cu -0.06 1.12 -2.22; Cu 2.25 0.12 1.10; Ta 2.05 -0.17 -1.51; Ta 0.85 -2.50 0.29; Ta -2.32 1.62 -0.50; Ta -2.11 -0.68 1.87; Cu 0.09 -1.64 -2.45; Cu 0.60 -0.17 2.90; Cu -2.04 -0.45 -2.45; Cu -0.32 -2.42 2.60"}, "moving_most_across_the_top": "the guest", "at_the_end": {"neighbours": {"Cu": {"count": 7, "shortest_Å": 2.36, "mean_Å": 2.49}, "Ta": {"count": 5, "shortest_Å": 2.65, "mean_Å": 2.83}}, "charge_e": -0.33, "volume_Å³": 13.9, "moment_μB": 0.0}, "jump_Å": 2.27, "neighbours_left_behind": 4, "other_atoms_that_moved_over_1_Å": ["Cu 2.8", "Ta 1.5"], "band": [[0.0, 0.0], [0.7, 0.15], [1.0, 0.6], [1.5, 1.05], [1.9, 0.88], [1.9, 0.93], [2.0, 0.88], [2.0, 0.91], [2.1, 0.74], [2.2, 0.41], [2.3, 0.42]], "band's_warnings": ["neb_end_point"], "other_bands'_tops_eV": ["1.38 (unfinished)", "1.43 (unfinished)", "1.44 (unfinished)", "1.56 (unfinished)", "1.95 (unfinished)"], "moved_with_spin": false, "rise_in_the_cell's_pressure_from_start_to_top_GPa": 0.36}}, {"cell": 1, "solution_energy_eV": {"r²SCAN": -0.95, "PBEsol": -1.06, "RPBE": -0.91}, "barrier_eV": {"r²SCAN": 1.1, "PBEsol": 1.09, "RPBE": 0.92}, "top_over_the_element_eV": {"r²SCAN": 0.15, "PBEsol": 0.04, "RPBE": 0.0}, "end_over_start_eV": {"r²SCAN": 0.81, "PBEsol": 0.84, "RPBE": 0.75}, "log10_of_the_hop's_rate_per_s": {"100 °C": {"r²SCAN": -2.0, "PBEsol": -1.9, "RPBE": 0.5, "spread": 2.5}, "400 °C": {"r²SCAN": 4.9, "PBEsol": 5.0, "RPBE": 6.3, "spread": 1.4}}, "in_r²SCAN": {"start's_distance_from_the_void_Å": 0.5, "at_the_start": {"neighbours": {"Cu": {"count": 4, "shortest_Å": 2.31, "mean_Å": 2.48}, "Ta": {"count": 6, "shortest_Å": 2.45, "mean_Å": 2.72}}, "charge_e": -0.7, "volume_Å³": 15.0, "moment_μB": 0.0, "atoms_near": "Cu -1.57 1.18 -1.21; Cu 0.89 -0.92 2.00; Cu 0.54 2.30 -0.57; Ta 1.91 -1.45 -0.50; Ta -0.95 1.48 1.84; Ta -2.52 -0.73 0.47; Ta -0.60 -1.38 -2.24; Cu 0.77 0.88 -2.54; Ta -0.42 -2.87 0.29; Ta 1.99 1.45 1.78; Cu 2.69 1.21 -1.14"}, "host_atoms_displaced_over_1_Å_at_the_start": {}, "rise_in_the_cell's_pressure_on_insertion_GPa": 1.58, "estimated_change_at_a_relaxed_volume_eV": {"solution_energy": -0.06, "barrier": -0.05}, "at_the_top": {"neighbours": {"Cu": {"count": 1, "shortest_Å": 2.17, "mean_Å": 2.17}, "Ta": {"count": 7, "shortest_Å": 2.47, "mean_Å": 2.72}}, "charge_e": -0.82, "volume_Å³": 16.3, "moment_μB": 0.0, "atoms_near": "Cu 1.59 0.57 1.36; Ta -2.38 0.52 -0.43; Ta 1.99 0.53 -1.39; Ta 0.00 -2.26 -1.10; Ta -1.24 0.01 2.28; Ta -0.42 2.59 0.88; Ta -0.25 -0.11 -3.05; Cu -0.15 -2.49 1.82; Ta 2.35 -1.84 1.00; Cu -1.06 2.30 -2.01; Cu 1.16 -0.90 3.27; Ta -2.70 -2.31 0.49"}, "moving_most_across_the_top": "the guest", "at_the_end": {"neighbours": {"Cu": {"count": 2, "shortest_Å": 2.19, "mean_Å": 2.28}, "Ta": {"count": 7, "shortest_Å": 2.44, "mean_Å": 2.74}}, "charge_e": -0.74, "volume_Å³": 15.4, "moment_μB": 0.0}, "jump_Å": 2.4, "neighbours_left_behind": 5, "other_atoms_that_moved_over_1_Å": ["Ta 1.0"], "band": [[0.0, 0.0], [0.3, 0.12], [0.7, 0.31], [1.1, 0.82], [1.6, 1.13], [2.0, 0.96], [2.4, 0.78]], "other_bands'_tops_eV": ["1.13", "1.59 (unfinished)", "1.59 (unfinished)", "1.69 (unfinished)"], "proposed_paths_that_gave_no_band": 1, "moved_with_spin": false, "rise_in_the_cell's_pressure_from_start_to_top_GPa": 0.53}}, {"cell": 2, "solution_energy_eV": {"r²SCAN": -0.41, "PBEsol": -0.57, "RPBE": -0.24}, "barrier_eV": {"PBEsol": 0.5, "RPBE": 0.42}, "top_over_the_element_eV": {"r²SCAN": 0.11, "PBEsol": -0.08, "RPBE": 0.18}, "end_over_start_eV": {"r²SCAN": 0.18, "PBEsol": 0.23, "RPBE": 0.06}, "log10_of_the_hop's_rate_per_s": {"100 °C": {"r²SCAN": 5.9, "PBEsol": 6.2, "RPBE": 7.2, "spread": 1.3}, "400 °C": {"r²SCAN": 9.3, "PBEsol": 9.4, "RPBE": 10.0, "spread": 0.7}}, "in_r²SCAN": {"start's_distance_from_the_void_Å": 0.1, "at_the_start": {"neighbours": {"Cu": {"count": 8, "shortest_Å": 2.22, "mean_Å": 2.34}, "Ta": {"count": 1, "shortest_Å": 2.88, "mean_Å": 2.88}}, "charge_e": 0.21, "volume_Å³": 11.9, "moment_μB": 0.0, "atoms_near": "Cu -1.54 -0.67 1.45; Cu 0.66 1.70 -1.26; Cu 0.82 -1.33 1.69; Cu -1.96 -0.04 -1.23; Cu 1.75 -0.75 -1.40; Cu 2.22 0.71 0.47; Cu 0.26 1.38 2.02; Cu -0.41 -1.94 -1.49; Ta -1.81 2.23 0.21; Cu -0.37 0.02 -3.09; Cu 1.56 -2.76 -0.15"}, "host_atoms_displaced_over_1_Å_at_the_start": {}, "rise_in_the_cell's_pressure_on_insertion_GPa": 1.36, "estimated_change_at_a_relaxed_volume_eV": {"solution_energy": -0.05, "barrier": -0.02}, "at_the_top": {"neighbours": {"Cu": {"count": 9, "shortest_Å": 2.22, "mean_Å": 2.42}}, "charge_e": 0.3, "volume_Å³": 12.5, "moment_μB": 0.0, "atoms_near": "Cu -1.19 -1.57 -1.02; Cu -0.29 2.20 -0.39; Cu 0.89 -2.09 0.46; Cu 2.34 0.35 0.17; Cu 0.96 1.47 1.62; Cu 0.07 -0.76 2.31; Cu -2.41 0.58 -0.39; Cu 1.34 0.99 -1.96; Cu -1.14 0.48 -2.42; Cu -2.17 0.05 1.97; Cu 0.52 -1.01 -3.25; Cu 0.63 -2.97 -1.76; Ta -1.59 -2.79 1.46"}, "moving_most_across_the_top": "the guest", "at_the_end": {"neighbours": {"Cu": {"count": 8, "shortest_Å": 2.21, "mean_Å": 2.36}, "Ta": {"count": 1, "shortest_Å": 2.68, "mean_Å": 2.68}}, "charge_e": 0.11, "volume_Å³": 12.4, "moment_μB": 0.0}, "jump_Å": 2.45, "neighbours_left_behind": 6, "other_atoms_that_moved_over_1_Å": ["Cu 1.6", "Cu 1.0"], "band": [[0.0, 0.0], [0.4, 0.16], [0.6, 0.32], [0.7, 0.34], [1.2, 0.5], [1.6, 0.43], [2.1, 0.31], [2.3, 0.26], [2.4, 0.19], [2.5, 0.13]], "other_bands'_tops_eV": ["0.55", "0.55", "0.55", "0.70", "0.96 (unfinished)"], "moved_with_spin": false, "rise_in_the_cell's_pressure_from_start_to_top_GPa": 0.25}}, {"cell": 2, "solution_energy_eV": {"r²SCAN": -0.69, "PBEsol": -0.79, "RPBE": -0.54}, "barrier_eV": {"r²SCAN": 0.69, "PBEsol": 0.75, "RPBE": 0.74}, "top_over_the_element_eV": {"r²SCAN": 0.01, "PBEsol": -0.04, "RPBE": 0.21}, "end_over_start_eV": {"r²SCAN": -0.59}, "log10_of_the_hop's_rate_per_s": {"100 °C": {"r²SCAN": 3.5, "PBEsol": 2.8, "RPBE": 2.9, "spread": 0.7}, "400 °C": {"r²SCAN": 8.0, "PBEsol": 7.5, "RPBE": 7.6, "spread": 0.5}}, "in_r²SCAN": {"start's_distance_from_the_void_Å": 2.4, "at_the_start": {"neighbours": {"Cu": {"count": 4, "shortest_Å": 2.2, "mean_Å": 2.33}, "Ta": {"count": 5, "shortest_Å": 2.58, "mean_Å": 2.77}}, "charge_e": -0.37, "volume_Å³": 14.4, "moment_μB": 0.0, "atoms_near": "Cu -0.48 1.89 1.01; Cu -1.55 -0.70 -1.55; Cu 2.08 -1.13 0.10; Cu 1.11 0.41 2.15; Ta 1.31 0.09 -2.22; Ta -0.66 -2.36 0.84; Ta -2.43 0.24 1.33; Ta 2.25 1.63 0.02; Cu 0.53 -2.35 -1.59; Ta -2.01 2.05 -1.19"}, "host_atoms_displaced_over_1_Å_at_the_start": {}, "rise_in_the_cell's_pressure_on_insertion_GPa": 1.52, "estimated_change_at_a_relaxed_volume_eV": {"solution_energy": -0.06, "barrier": -0.01}, "at_the_top": {"neighbours": {"Cu": {"count": 2, "shortest_Å": 2.11, "mean_Å": 2.15}, "Ta": {"count": 6, "shortest_Å": 2.48, "mean_Å": 2.76}}, "charge_e": -0.36, "volume_Å³": 14.9, "moment_μB": 0.0, "atoms_near": "Cu 1.65 -0.25 1.29; Cu -0.20 1.04 -1.91; Ta -2.48 -0.12 0.02; Ta -0.59 -1.53 2.19; Ta -0.57 -2.66 -0.47; Ta 2.42 1.03 -1.06; Ta -1.19 1.31 2.25; Ta 0.97 2.60 0.76; Cu 2.19 -1.65 -1.06; Cu -1.45 -0.94 -2.62; Ta 1.35 -0.49 -3.27"}, "moving_most_across_the_top": "the guest", "at_the_end": {"neighbours": {"Cu": {"count": 3, "shortest_Å": 2.23, "mean_Å": 2.33}, "Ta": {"count": 6, "shortest_Å": 2.53, "mean_Å": 2.67}}, "charge_e": -0.78, "volume_Å³": 15.1, "moment_μB": 0.0}, "jump_Å": 2.09, "neighbours_left_behind": 4, "other_atoms_that_moved_over_1_Å": ["Cu 2.3"], "band": [[0.0, 0.0], [0.5, 0.06], [0.7, 0.1], [0.8, 0.36], [0.9, 0.41], [1.3, 0.61], [1.8, 0.44], [1.9, 0.2], [2.1, -0.26], [2.1, -0.49], [2.1, -0.61]], "other_bands'_tops_eV": ["0.88 (unfinished)", "0.88 (unfinished)", "1.21 (unfinished)", "1.32 (unfinished)", "1.32 (unfinished)"], "moved_with_spin": false, "rise_in_the_cell's_pressure_from_start_to_top_GPa": 0.15}}, {"cell": 3, "took_the_site_of_a_host_atom": "Cu", "doubts": ["Some of these results are doubtful; see the notes after them."], "solution_energy_eV": {"r²SCAN": -1.02, "PBEsol": -1.08, "RPBE": -0.83}, "barrier_eV": {"r²SCAN": 0.98, "PBEsol": 0.96, "RPBE": 0.92}, "top_over_the_element_eV": {"r²SCAN": -0.04, "PBEsol": -0.12, "RPBE": 0.08}, "end_over_start_eV": {"r²SCAN": 0.0, "PBEsol": -0.02, "RPBE": 0.01}, "log10_of_the_hop's_rate_per_s": {"100 °C": {"r²SCAN": -0.4, "PBEsol": 0.0, "RPBE": 0.5, "spread": 0.9}, "400 °C": {"r²SCAN": 5.8, "PBEsol": 6.0, "RPBE": 6.3, "spread": 0.5}}, "in_r²SCAN": {"start's_distance_from_the_void_Å": 4.2, "at_the_start": {"neighbours": {"Cu": {"count": 5, "shortest_Å": 2.36, "mean_Å": 2.51}, "Ta": {"count": 5, "shortest_Å": 2.7, "mean_Å": 2.8}}, "charge_e": -0.57, "volume_Å³": 16.1, "moment_μB": 0.0, "atoms_near": "Cu -1.57 -1.74 0.28; Cu 1.07 1.91 -1.15; Cu 1.20 -0.88 1.98; Cu -1.31 0.16 2.19; Ta 2.67 -0.24 -0.32; Cu 0.41 0.00 -2.67; Ta -1.18 2.43 0.53; Ta 1.14 1.83 1.76; Ta -1.89 0.88 -1.89; Ta 1.00 -2.75 -0.11; Cu -1.13 -1.75 -2.60; Ta -3.29 0.34 0.42; Cu -0.29 -2.71 2.29"}, "host_atoms_displaced_over_1_Å_at_the_start": {"Cu": 4}, "rise_in_the_cell's_pressure_on_insertion_GPa": 1.44, "estimated_change_at_a_relaxed_volume_eV": {"solution_energy": -0.05, "barrier": -0.02}, "at_the_top": {"neighbours": {"Cu": {"count": 5, "shortest_Å": 2.36, "mean_Å": 2.55}, "Ta": {"count": 6, "shortest_Å": 2.73, "mean_Å": 2.87}}, "charge_e": -0.57, "volume_Å³": 16.2, "moment_μB": 0.0, "atoms_near": "Cu -1.25 -1.52 1.31; Cu 1.23 1.90 -1.13; Cu 0.56 -0.11 -2.47; Cu 1.23 -0.90 2.06; Ta 2.71 -0.25 -0.22; Ta -1.05 2.47 0.52; Cu -1.32 0.50 2.35; Ta -1.80 0.90 -1.94; Ta 1.21 1.78 1.84; Cu -1.74 -2.20 -0.78; Ta 1.08 -2.78 0.09; Ta -3.11 0.32 0.38; Cu -1.04 -1.71 -2.95"}, "moving_most_across_the_top": "Cu, 2.9 Å from the guest", "at_the_end": {"neighbours": {"Cu": {"count": 6, "shortest_Å": 2.32, "mean_Å": 2.55}, "Ta": {"count": 5, "shortest_Å": 2.65, "mean_Å": 2.86}}, "charge_e": -0.45, "volume_Å³": 15.4, "moment_μB": 0.0}, "jump_Å": 3.69, "neighbours_left_behind": 7, "other_atoms_that_moved_over_1_Å": ["Cu 2.5", "Cu 2.5", "Cu 2.4", "Cu 2.3"], "band": [[0.0, 0.0], [0.1, 0.48], [0.1, 1.0], [0.1, 0.8], [0.2, 0.88], [0.7, 0.92], [1.3, 0.8], [1.7, 0.79], [2.2, 0.82], [3.0, 0.36], [3.7, 0.0]], "other_bands'_tops_eV": ["1.54", "1.56", "1.16 (unfinished)", "2.02 (unfinished)", "3.09 (unfinished)"], "moved_with_spin": false, "rise_in_the_cell's_pressure_from_start_to_top_GPa": 0.27}, "notes_on_the_results": {"doubts": ["The motion across the top is chiefly that of other atoms, so the barrier of the hopping atom's own step may differ."]}}, {"cell": 3, "doubts": ["Some of these results are doubtful; see the notes after them."], "solution_energy_eV": {"PBEsol": -0.85, "RPBE": -0.81}, "barrier_eV": {"PBEsol": 0.49, "RPBE": 0.61}, "top_over_the_element_eV": {"PBEsol": -0.36, "RPBE": -0.2}, "end_over_start_eV": {"PBEsol": 0.23, "RPBE": 0.37}, "log10_of_the_hop's_rate_per_s": {"100 °C": {"r²SCAN": 5.9, "PBEsol": 6.3, "RPBE": 4.6, "spread": 1.7}, "400 °C": {"r²SCAN": 9.3, "PBEsol": 9.5, "RPBE": 8.6, "spread": 0.9}}, "in_r²SCAN": {"start's_distance_from_the_void_Å": 0.5, "at_the_start": {"neighbours": {"Cu": {"count": 3, "shortest_Å": 2.22, "mean_Å": 2.39}, "Ta": {"count": 6, "shortest_Å": 2.54, "mean_Å": 2.6}}, "charge_e": -0.9, "volume_Å³": 15.0, "moment_μB": 0.0, "atoms_near": "Cu 1.94 0.73 -0.79; Cu -2.36 -0.16 -0.30; Ta -1.15 -0.07 2.26; Ta -0.24 -2.45 0.66; Cu 0.87 -1.54 -1.86; Ta -0.96 2.38 -0.20; Ta -0.82 0.55 -2.40; Ta 1.84 -0.75 1.67; Ta 1.07 2.05 1.49; Cu -1.52 -2.19 -2.01"}, "host_atoms_displaced_over_1_Å_at_the_start": {}, "rise_in_the_cell's_pressure_on_insertion_GPa": 1.8, "estimated_change_at_a_relaxed_volume_eV": {"solution_energy": -0.08, "barrier": 0.0}, "at_the_top": {"neighbours": {"Cu": {"count": 4, "shortest_Å": 2.26, "mean_Å": 2.41}, "Ta": {"count": 5, "shortest_Å": 2.56, "mean_Å": 2.69}}, "charge_e": -0.59, "volume_Å³": 15.2, "moment_μB": 0.0, "atoms_near": "Cu -1.67 -1.53 -0.11; Cu 1.82 -1.58 -0.28; Cu 0.49 -0.73 -2.30; Cu 1.97 0.22 1.48; Ta -0.64 1.79 -1.72; Ta -0.56 1.66 1.95; Ta -0.10 -1.35 2.25; Ta 2.22 1.14 -0.89; Ta -2.65 1.29 0.36; Cu 0.25 -3.28 0.31; Ta -2.88 -0.27 -1.98; Cu -1.21 -2.38 -2.39"}, "moving_most_across_the_top": "Cu, 2.3 Å from the guest", "at_the_end": {"neighbours": {"Cu": {"count": 4, "shortest_Å": 2.19, "mean_Å": 2.28}, "Ta": {"count": 4, "shortest_Å": 2.6, "mean_Å": 2.65}}, "charge_e": -0.33, "volume_Å³": 14.2, "moment_μB": 0.0}, "jump_Å": 2.33, "neighbours_left_behind": 6, "other_atoms_that_moved_over_1_Å": ["Cu 2.1"], "band": [[0.0, 0.0], [0.3, 0.22], [0.5, 0.43], [0.6, 0.19], [0.7, 0.18], [1.9, 0.46], [1.9, 0.45], [2.1, 0.47], [2.1, 0.52], [2.1, 0.44], [2.3, 0.22]], "other_bands'_tops_eV": ["0.52", "0.83", "0.87 (unfinished)", "1.42 (unfinished)"], "moved_with_spin": false, "rise_in_the_cell's_pressure_from_start_to_top_GPa": 0.02}, "notes_on_the_results": {"doubts": ["The motion across the top is chiefly that of other atoms, so the barrier of the hopping atom's own step may differ."]}}], "run_times": ["a search for paths on the learned potential PET-MAD-S 1.6 (101 atoms): 3,166 s on 16 vCPUs (AMD EPYC).", "r²SCAN relaxations and elastic bands in our DFT code, for a guest in a void, 7 runs (101 atoms): 977 to 9,222 s each on 16 vCPUs (AMD EPYC, AMD EPYC 9755, Intel Xeon).", "searches for saddles and their ends with a learned potential, and not DFT, 6 runs (101 atoms): 78 to 194 s each on one shared H100.", "r²SCAN relaxations and elastic bands in our DFT code, for a guest in a void, 5 runs (101 atoms): 62 to 123 s each on one H100.", "searches for lower electronic states, and single points in r²SCAN, PBEsol and RPBE, in our DFT code, 6 runs (100 to 101 atoms): 58 to 181 s each on one H100.", "searches for lower electronic states, and single points in r²SCAN, PBEsol and RPBE, in our DFT code (101 atoms): 7,800 s on 16 vCPUs (Intel Xeon).", "r²SCAN relaxation of an element's crystal in our DFT code (2 atoms): 6 s on 8 vCPUs (AMD EPYC).", "PBEsol relaxation of an element's crystal in our DFT code (2 atoms): 5 s on 8 vCPUs (AMD EPYC).", "RPBE relaxation of an element's crystal in our DFT code (2 atoms): 6 s on 8 vCPUs (AMD EPYC).", "searches for lower electronic states, and single points in r²SCAN, PBEsol and RPBE, in our DFT code, 2 runs (100 atoms): 49 to 52 s each on one H200."]}